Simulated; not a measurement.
{"material": "amorphous Zr₀.₈Be₀.₂O₁.₈ on GaN", "family": "amorphous insulators on GaN and silicon carbide", "design": {"channel": "GaN", "host": "Zr", "guest": "Be", "share": 0.2, "nitrogen": 0}, "what": "band alignment of amorphous Zr₀.₈Be₀.₂O₁.₈ on GaN(0001)", "method": "The line-up is the mean of 10 stacks in r²SCAN, and the insulator's edges are the median of 6 vibrating cells in dielectric-dependent PBE0. All were quenched with the learned potential PET-MAD. The channel's edges are HSE06's, with spin–orbit coupling. The code is our DFT code, but for the channel's lattice and spin–orbit shift and the permittivity, which are VASP's. The interfaces are abrupt, with no interlayer. A stack has a gap if r²SCAN gives it over 0.3 eV at its one k-point. The others are averaged in, and the barriers are unsound if they are the majority. The optical permittivity is from r²SCAN in VASP.", "check_against_measurements": {"summary": "Barriers for holes were compared with 18 photoemission values from three groups, mostly of simple oxides on GaN. A change of insulator within one group's values was 0.63 eV off, against 1.03 eV for predicting no change, but among the metal oxides alone it was hardly better than predicting no change. Barriers for electrons failed the same check (1.6 eV off, no better than no change), and oxynitrides, the interface's own dipole and the other properties are unchecked.", "properties": {"barrier for holes": {"bar": "missed, with an error in a change of 0.63 eV, where 0.5 was allowed and predicting no change gives 1.03", "least_change_taken_as_resolved": "0.65 eV"}}, "failed": {"barrier for electrons": "an error in a change of 1.63 eV, against a bar of 0.50 and 1.60 for predicting no change"}}, "known_limit": "Against 12 measured cases on GaN and SiC, ten of this method's conduction edges were within about 0.8 eV, as often high as low. MgO's was about 3 eV too low, and that of an oxide of Al and Ti 1.5 eV too high. So a change in the barrier for electrons between insulators was no better than predicting none.", "caveats": ["By our own rule, a cell is partly crystallised if its cations' strongest Bragg peak is over half a perfect crystal's. Glassy ones have 0.15 to 0.4 of it, and some lie between.", "The hybrid's gaps of these glasses can miss those of real films by about 2 eV either way. Silica's is 9.9 eV against a measured 8.9 (Afanas'ev and Stesmans, 2000), and MgO's barriers on GaN are 2.3 eV for holes and 0.1 for electrons, against a measured 1.2 and 2.8 (Supardan and colleagues, 2019)."], "against_photoemission": "This very pair wasn't compared. In the check's ZrO₂ on GaN, the insulator's conduction edge over the channel's valence edge is 0.32 eV below one group's measured value, and the barrier for holes is 0.75 eV above one group's measured value. This design may miss by another amount.", "percent_of_stacks_with_a_gap": 100.0, "channel_gap_ev": 3.154, "values": {"electron_barrier_ev": 1.436, "hole_barrier_ev": 1.048, "insulator_gap_ev": 5.638, "density_g_cm3": 5.064, "optical_permittivity": 4.366}, "standard_errors_of_sampling": {"electron_barrier_ev": 0.073, "hole_barrier_ev": 0.065, "insulator_gap_ev": 0.052, "density_g_cm3": 0.022, "optical_permittivity": 0.019}, "partly_crystallised_but_counted_with_the_rest": {"stacks": "0 of 10", "cells_of_the_glass": "0 of 6"}, "definitions": "The barrier for holes is the channel's valence edge less the insulator's, and that for electrons is the insulator's conduction edge less the channel's. By our own rule, the glass's valence edge passes over one filled level for every 20 anions, which in oxides usually puts it 0.2 to 0.7 eV under the highest, and with nitrogen can put it further. Its conduction edge passes over up to as many empty levels that are spread over fewer than ten atoms.", "run_times": ["r²SCAN and HSE06 on the channel's crystal in our DFT code (4 atoms): 11 s on 16 vCPUs (Intel Xeon).", "melt, quench and vibrations of the glass with PET-MAD, 6 runs (98 atoms): 1,507 to 1,770 s each on 4 vCPUs (AMD EPYC).", "r²SCAN relaxation of the glass in our DFT code, 6 runs (98 atoms): 100 to 441 s each on 16 vCPUs (AMD EPYC, Intel Xeon).", "levels of the glass in our DFT code, once with HSE06 and twice with dielectric-dependent PBE0, 6 runs (98 atoms): 173 to 365 s each on 16 vCPUs (AMD EPYC, Intel Xeon).", "melt and quench of the insulator on the channel with PET-MAD, 10 runs (289 atoms): 825 to 2,373 s each on 16 vCPUs (AMD EPYC, Intel Xeon).", "r²SCAN relaxation of the stack in our DFT code, 10 runs (379 atoms): 349 to 1,138 s each on 16 vCPUs (AMD EPYC, Intel Xeon)."]}